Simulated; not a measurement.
{"formula": "Tl2BaIrO6", "space_group": "Pmn2_1", "property": "magnetic ground state among collinear orders", "method": {"name": "r²SCAN", "program": "The DFT code, and the DFT code for spin–orbit coupling, in r²SCAN's locally collinear form", "known_error": "On oxides and halides that come out as metals without a U in our tests, it told rightly whether a magnet has a net moment or is an antiferromagnet in 25 of 44, and gave moments to 32 of 38 that have no magnetic order. Its competing phases and elements may have used any of our builds. Put on one zero, their energies agreed within 0.13 meV per atom in nine of ten, but about one magnetic run in fifty ended in another state."}, "notes": ["The moments are spins alone, and a site's is that within a sphere whose radius is about 0.4 of its atom's shortest bond. That holds only a third to three quarters of a 4d or 5d ion's spin.", "A label such as O4 counts that element's sites, in the structure's order.", "The values with spin–orbit coupling rest on a further run, with no atom moved and the spins started along c. All the others leave it out.", "Without a U, r²SCAN can turn an insulating oxide or halide with moments into a metal.", "The magnetic orders were compared without spin–orbit coupling, which is strong on Ir, and can change which is lowest.", "r²SCAN can give a metal moments that are too large, or that the real one lacks, and can choose the wrong order."], "caution": "Some of these results are doubtful; see the notes after them.", "values": {"magnetic_order": "ferromagnetic", "kind_of_order_is_decided_in_this_method": false, "net_moment_μB_per_formula_unit": 1.15, "magnetisation_T": 0.09, "site_moments_μB": {"Ir": 0.56, "O4": 0.06, "O3": 0.09}, "spin_polarisation_at_fermi_level_percent": -76, "with_spin_orbit": {"sizes_of_spin_moments_μB": {"Ir": 0.51}, "net_spin_moment_μB_per_formula_unit": 0.97}, "without_it_on_the_same_k_points": {"sizes_of_spin_moments_μB": {"Ir": 0.58}, "net_spin_moment_μB_per_formula_unit": 1.2}, "list_of_orders_from_another_structure_or_filling": [{"order": "parallel spins", "energy_meV_per_magnetic_atom": 0}, {"order": "spins opposed in half of the Ir–Ir pairs at 5.83 Å, 1/4 at 5.92 Å and none at 6.22 Å", "energy_meV_per_magnetic_atom": 7.8}, {"order": "spins opposed in none of the Ir–Ir pairs at 5.83 Å, all at 5.92 Å and none at 6.22 Å", "energy_meV_per_magnetic_atom": 8.0}, {"order": "spins opposed in none of the Ir–Ir pairs at 5.83 Å, half at 5.92 Å and all at 6.22 Å", "energy_meV_per_magnetic_atom": 8.8}, {"order": "spins opposed in all of the Ir–Ir pairs at 5.83 Å, half at 5.92 Å and none at 6.22 Å", "energy_meV_per_magnetic_atom": 14.1}]}, "structure": {"cell": {"a": 8.209, "b": 5.904, "c": 6.138}, "sites": [["Tl", "4b", 0.2179, 0.2146, 0], ["Ba", "2a", 0, 0.3092, 0.4819], ["Ir", "2a", 0, 0.7266, 0.024], ["O", "2a", 0, 0.011, 0.182], ["O", "2a", 0, 0.4263, 0.8757], ["O", "4b", 0.1674, 0.5929, 0.208], ["O", "4b", 0.1711, 0.8623, 0.8411]], "relaxed_in": "r²SCAN", "starting_structure": "a calculated one from the Alexandria database"}, "ground_state": {"method": "r²SCAN", "program": "The DFT code, and the DFT code for spin–orbit coupling, in r²SCAN's locally collinear form", "energy_above_hull_meV_per_atom": 60}, "notes_on_the_results": {"notes": ["By their coarse meshes of k-points, the list's energies can be several meV off.", "The runs in the list of orders had another structure, spin state or filling of the orbitals than the ground state, so their energies don't measure the coupling of its spins.", "The polarisation is averaged over about 0.1 eV, and is negative since it favours the minority spin.", "The crystal's relaxation began in space group P2_1/c with 20 atoms in the primitive cell, and didn't keep that symmetry.", "The magnetic order is undecided, since the lowest states are too close to rank with confidence. One of them has opposed spins and no net moment, and the values are for another.", "This is the lowest state found from ten collinear starts. The list's distances and energies, per Ir, are from rougher runs with fewer k-points, on the structure to which parallel spins first relaxed. With the two compared states relaxed and with the full k-points, the best other state of short period (spins opposed in none of the pairs at 5.83 Å, all at 5.92 Å and none at 6.22 Å) lies 4.9 meV per Ir higher. An order that turns over less often, as with two layers up and two down, or unevenly, as with one spin in four, lies closer to parallel spins, at +2.7 meV per Ir with the full k-points, but isn't counted as the best other state. The list leaves out further states, from +9.8 up.", "Parallel spins gain 81 meV per Ir by a distortion that changes the crystal's symmetry, to which an opposed order led, and the comparison allows for that.", "With the coupling, single spins ended up to 24° from their starting order and axis, so its changes include that.", "With spin–orbit coupling, Ir's spin density can point many ways within each atom, and r²SCAN has no unique form for that. The run with it takes the locally collinear form, which follows the spin's direction at each point. The gap and Ir's spin can depend strongly on that choice, and on the code. The projected form, which is the DFT code's default and takes only the spin along one axis, tends to give narrower gaps, and the multicollinear form wider ones. None is known to be the most accurate.", "The integral of the spin density's size, whatever its direction, is 1.22 μB per formula unit with the coupling and 1.37 without it."]}}